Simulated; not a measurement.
{"formula": "TiNiP", "space_group": "Pnma", "property": "phonon-limited electrical resistivity", "method": {"name": "Harmonic phonons and their coupling to the electrons by linear response in r²SCAN, without spin–orbit coupling, and then the Boltzmann equation, whose result our own script scales to the converged plasma energy", "program": "dft", "known_error": "In our tests it gave 0.35 to 1.6 times the measured resistivities of 37 compounds, and typically 0.85 times."}, "notes": ["The mesh of phonons stands for a supercell 12 Å wide. The electrons' smearing of 0.4 eV, with which the phonons were calculated, can hide a weak charge-density wave. For the sums over the Fermi surface, the phonons and their coupling were interpolated onto a much denser mesh.", "The resistivity that is given without an axis is the inverse of the conductivity's mean over directions, the mean free path is a mean too, and the plasma energy a root mean square.", "The mean free path isn't scaled to the converged plasma energy, and its convergence with the mesh for the Fermi surface wasn't checked. With an eighth of the points on the mesh for the Fermi surface, the resistivity comes out within 1%, and the wire's differs by under 1%. The full mesh's density of states is within 3% of the converged one. The phonons' own mesh wasn't refined. At q = (0, 0, 0.5), q = (0, 0.5, 0.5), q = (0.5, 0, 0) and q = (0.5, 0.5, 0) in the reciprocal axes of the cell that is given, where a distortion would double the primitive cell, the phonons are merely interpolated, so an instability there could be missed.", "In our tests on 20 superconductors, λ in r²SCAN was typically 1.5 times the value inferred from experiment."], "caution": "Some of these results are doubtful; see the notes after them.", "values": {"resistivity_300K_microohm_cm": 86, "resistivity_by_axis_300K_microohm_cm": {"a": 62, "b": 120, "c": 93}, "resistivity_rise_300K_percent_per_K": 0.39, "resistivity_77K_microohm_cm": 9.2, "resistivity_of_8nm_wire_along_best_of_three_axes_300K_microohm_cm": 78, "current_weighted_mean_free_path_300K_nm": 2.5, "drude_lifetime_300K_fs": 12, "electronic_thermal_conductivity_by_wiedemann_franz_300K_W_per_m_K": 8.5, "plasma_energy_eV": 2.2, "plasma_energy_by_axis_eV": {"a": 2.6, "b": 1.9, "c": 2.1}, "root_mean_square_fermi_speed_1e6_m_per_s": 0.19, "states_of_both_spins_at_fermi_level_per_eV_per_atom": 0.62, "electron_phonon_coupling_lambda": 0.39, "transport_electron_phonon_coupling": 0.4, "phonon_energy_below_which_half_of_the_transport_coupling_lies_meV": 22, "phonon_energy_below_which_half_of_the_resistivity_at_77K_lies_meV": 20}, "structure": {"cell": {"a": 6.039, "b": 3.555, "c": 6.88}, "sites": [["Ti", "4c", 0.025, 0.25, 0.1756], ["Ni", "4c", 0.1474, 0.25, 0.5641], ["P", "4c", 0.2701, 0.25, 0.878]], "relaxed_in": "r²SCAN", "starting_structure": "a calculated one from the Materials Project"}, "ground_state": {"method": "r²SCAN", "program": "dft", "energy_above_hull_meV_per_atom": 0, "magnetic_order": "none"}, "notes_on_the_results": {"notes": ["In μΩ cm, the resistivity is 1207 times the transport coupling, λ_tr, over the square of the plasma energy in eV, times 0.91 for how fully 300 K excites the phonons, and times 0.95 for the rest: the current favours the states that scatter least, and the bands change within kT of the Fermi level. The rise with temperature and the value at 77 K are by Ziman's formula, which at 77 K lay 10 to 80% above the full Boltzmann equation in our tests.", "The mean free path is so short that a real crystal's resistivity would begin to saturate, below the value given. The wire is a square one along a, the best of three directions at right angles, whose walls scatter every electron diffusely. Wires in other directions may differ: in our two tests on cubic metals, they gave up to 7% more in NiAl, and about twice as much in ReO₃.", "The remaining notes are on the crystal's structure and ground state.", "Learned potentials relaxed some other structures of this formula and put them higher, and DFT didn't calculate them, so one may still be lower."]}, "run_times": {"this_property": ["r²SCAN single point, 2 runs (12 atoms): 8 s (60 k-points) and 19 s (588 k-points) on 4 vCPUs (AMD EPYC).", "r²SCAN relaxation (12 atoms, 270 k-points, 4 steps): 7 s on 16 vCPUs (AMD EPYC).", "r²SCAN DFPT electron–phonon coupling with its ground state, Boltzmann resistivity and Eliashberg equations (12 atoms, 216 k-points, 8-point q-mesh, 4,096-point fine k- and q-mesh): 36 min on 60 vCPUs (AMD EPYC).", "Together these used 36 vCPU-hours."]}}